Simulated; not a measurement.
{"series": "Permittivity and gap: rutile TiO₂ with n times 2 Al for Ti and 1 O vacancy, in the lowest arrangement found, as a (110) film at +1% biaxial strain", "what_changes": "the share", "about": "These values are gathered from the members' own records, and the series may have further members that aren't given here. A pair of members is compared in the methods that have both. The methods disagree on it if two put it in opposite orders, each by more than any stated margin, and it's otherwise too close to tell if one is within that margin. Signs are counted likewise. A percentage is null where the mean size is within the margin. Agreement between methods doesn't show that they're right.", "quantities": [{"quantity": "1000 over the static permittivity normal to the film", "methods_and_checks": [{"for": ["n = 0"], "about": "DFT in VASP at 0 K, in small ordered cells, from structures that the learned potential PET-MAD proposed. Each functional has its own relaxations. A ferroelectric cell's permittivity is that of one frozen domain. So a dopant or strain that makes it more polar can lower it here, and yet raise it at room temperature, by bringing the Curie point nearer. No such permittivity has a check against measurements. Of the checks against measurements that bear on such cells, r²SCAN+rVV10 passed 1 and missed 3, as the members' records say. Undoped rutile TiO₂ is much too soft here. Its permittivity in r²SCAN+rVV10 is about 270 along a and 440 along c, against a measured 90 and 167 at room temperature, and 115 and 251 at 4 K (Samara and Peercy). So it probably turns polar too readily with strain or dopants. In PBEsol even the stress-free crystal distorts, by its vibration at (½, ½, ¼), which the real one doesn't."}, {"for": ["n = 1 in 16 formula units, Ti₁₄Al₂O₃₁", "n = 1 in 8 formula units, Ti₆Al₂O₁₅"], "about": "DFT in VASP at 0 K, in small ordered cells, from structures that the learned potential PET-MAD proposed. Each functional has its own relaxations. A ferroelectric cell's permittivity is that of one frozen domain. So a dopant or strain that makes it more polar can lower it here, and yet raise it at room temperature, by bringing the Curie point nearer. No such permittivity has a check against measurements. Of the checks against measurements that bear on such cells, r²SCAN+rVV10 passed 1 and missed 4, as the members' records say. It missed the check of changes with doping and alloying. A doped cell is one arrangement in one shape of cell, either of which can decide the sign of a change. Undoped rutile TiO₂ is much too soft here. Its permittivity in r²SCAN+rVV10 is about 270 along a and 440 along c, against a measured 90 and 167 at room temperature, and 115 and 251 at 4 K (Samara and Peercy). So it probably turns polar too readily with strain or dopants. In PBEsol even the stress-free crystal distorts, by its vibration at (½, ½, ¼), which the real one doesn't."}]}, {"quantity": "1000 over the mean static permittivity", "methods_and_checks": [{"for": ["n = 0"], "about": "DFT in VASP at 0 K, in small ordered cells, from structures that the learned potential PET-MAD proposed. Each functional has its own relaxations. A ferroelectric cell's permittivity is that of one frozen domain. So a dopant or strain that makes it more polar can lower it here, and yet raise it at room temperature, by bringing the Curie point nearer. No such permittivity has a check against measurements. Of the checks against measurements that bear on such cells, r²SCAN+rVV10 passed 1 and missed 3, as the members' records say. Undoped rutile TiO₂ is much too soft here. Its permittivity in r²SCAN+rVV10 is about 270 along a and 440 along c, against a measured 90 and 167 at room temperature, and 115 and 251 at 4 K (Samara and Peercy). So it probably turns polar too readily with strain or dopants. In PBEsol even the stress-free crystal distorts, by its vibration at (½, ½, ¼), which the real one doesn't."}, {"for": ["n = 1 in 16 formula units, Ti₁₄Al₂O₃₁", "n = 1 in 8 formula units, Ti₆Al₂O₁₅"], "about": "DFT in VASP at 0 K, in small ordered cells, from structures that the learned potential PET-MAD proposed. Each functional has its own relaxations. A ferroelectric cell's permittivity is that of one frozen domain. So a dopant or strain that makes it more polar can lower it here, and yet raise it at room temperature, by bringing the Curie point nearer. No such permittivity has a check against measurements. Of the checks against measurements that bear on such cells, r²SCAN+rVV10 passed 1 and missed 4, as the members' records say. It missed the check of changes with doping and alloying. A doped cell is one arrangement in one shape of cell, either of which can decide the sign of a change. Undoped rutile TiO₂ is much too soft here. Its permittivity in r²SCAN+rVV10 is about 270 along a and 440 along c, against a measured 90 and 167 at room temperature, and 115 and 251 at 4 K (Samara and Peercy). So it probably turns polar too readily with strain or dopants. In PBEsol even the stress-free crystal distorts, by its vibration at (½, ½, ¼), which the real one doesn't."}]}, {"quantity": "the permittivity between fields of ±1 MV/cm normal to the film", "methods_and_checks": [{"for": ["n = 0"], "about": "DFT in VASP at 0 K, in small ordered cells, from structures that the learned potential PET-MAD proposed. Each functional has its own relaxations. Of the checks against measurements that bear on such cells, r²SCAN+rVV10 passed none and missed 1, as the members' records say."}, {"for": ["n = 1 in 16 formula units, Ti₁₄Al₂O₃₁", "n = 1 in 8 formula units, Ti₆Al₂O₁₅"], "about": "DFT in VASP at 0 K, in small ordered cells, from structures that the learned potential PET-MAD proposed. Each functional has its own relaxations. Of the checks against measurements that bear on such cells, r²SCAN+rVV10 passed none and missed 1, as the members' records say. A doped cell is one arrangement in one shape of cell, either of which can decide the sign of a change."}]}, {"quantity": "the gap, in eV", "methods_and_checks": [{"for": ["n = 0"], "about": "DFT in VASP at 0 K, in small ordered cells, from structures that the learned potential PET-MAD proposed. Each functional has its own relaxations, but for the hybrids and any G₀W₀, which are on the r²SCAN+rVV10 structures. Of the checks against measurements that bear on such cells, HSE06 passed 1 and missed none, as the members' records say."}, {"for": ["n = 1 in 16 formula units, Ti₁₄Al₂O₃₁", "n = 1 in 8 formula units, Ti₆Al₂O₁₅"], "about": "DFT in VASP at 0 K, in small ordered cells, from structures that the learned potential PET-MAD proposed. Each functional has its own relaxations, but for the hybrids and any G₀W₀, which are on the r²SCAN+rVV10 structures. Of the checks against measurements that bear on such cells, HSE06 passed 1 and missed none, as the members' records say. A doped cell is one arrangement in one shape of cell, either of which can decide the sign of a change."}], "agreement": {"margin": 0.02, "all methods": {"on_each_pair's_order": {"agree": 3, "disagree": 0}}, "LDA against r²SCAN+rVV10": {"on_each_pair's_order": {"agree": 3, "disagree": 0}, "mean_difference": -0.403, "mean_absolute_difference_as_percent_of_the_mean_size": 17.0}, "HSE06 against r²SCAN+rVV10": {"on_each_pair's_order": {"agree": 3, "disagree": 0}, "mean_difference": 1.21, "mean_absolute_difference_as_percent_of_the_mean_size": 51.0}, "dielectric-dependent hybrid against r²SCAN+rVV10": {"on_each_pair's_order": {"agree": 3, "disagree": 0}, "mean_difference": 1.0, "mean_absolute_difference_as_percent_of_the_mean_size": 42.3}}}]}